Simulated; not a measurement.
{"formula": "La3MgPd12", "space_group": "P4/mmm", "property": "relaxed structure and formation energy", "method": {"name": "r²SCAN", "program": "dft", "known_error": "On alloys and other crystals with few anions or none in our tests, it missed measured formation enthalpies by 0.05 eV per atom and volumes by 1.5% on average. Its competing phases and elements may have used any of our builds. Put on one zero, their energies agreed within 0.13 meV per atom in nine of ten, but about one magnetic run in fifty ended in another state."}, "notes": ["A learned potential took the relaxation's first steps, and DFT finished it. No distortion of lower symmetry was looked for, except any that an order of spins or orbitals brings, so the crystal may be unstable against one.", "The hull is built from a list of measured and predicted phases of these elements, in the same method. Most of those were relaxed by a learned potential and then loosely by DFT, which in a few left the potential's cell as it was.", "In our tests the cohesive energies of 22 transition metals missed by 0.4 eV per atom on average, and a compound carries its elements' errors in proportion.", "The states at the Fermi level are averaged over about 0.1 eV.", "A label such as La1 counts that element's sites, in the structure's order.", "The formation energy is relative to double hcp La, hcp Mg and fcc Pd (ferromagnetic in r²SCAN, unlike the real metal; the moments lower that metal by about 10 meV per Pd atom).", "Our list of phases has no other structure of this formula, so none was compared."], "values": {"formation_energy_eV_per_atom": -0.719, "energy_above_hull_meV_per_atom": 15, "cohesive_energy_eV_per_atom": 4.64, "band_gap_eV": 0.0, "states_at_fermi_level_per_eV_per_atom": 0.47, "unenhanced_sommerfeld_coefficient_mJ_per_K2_per_mol_of_atoms": 1.1, "density_g_per_cm3": 10.05, "volume_Å3_per_atom": 17.74, "magnetic_order": "none", "dimensions_of_bonding": 3, "is_polar": false, "nearest_neighbours_Å": {"Mg–Pd": 2.76, "Pd–Pd": 2.76, "La–Pd": 2.94}, "neighbours": {"La1 and La2": "12 Pd at 2.94 to 3.00 Å [cuboctahedron]", "Mg": "12 Pd (8 at 2.76 and 4 at 2.95 Å) [cuboctahedron]", "Pd1 and Pd3": "4 La at 2.95 to 2.96 Å and 8 Pd at 2.95 to 2.98 Å [cuboctahedron]", "Pd2": "8 Pd at 2.76 Å and 4 Mg at 2.95 Å [cuboctahedron]", "Pd4": "8 Pd (6 at 2.95 and 2 at 2.96 Å) and 4 La (2 at 2.96 and 2 at 3.00 Å) [cuboctahedron]", "Pd5": "2 Mg at 2.76 Å, 8 Pd (2 at 2.76, 4 at 2.95 and 2 at 2.98 Å) and 2 La at 2.94 Å [cuboctahedron]"}, "shortest_distances_of_other_pairs_Å": {"La–Mg": 3.87}, "lowest_mixture_of_other_formulas": [{"formula": "LaPd3", "space_group": "Pm-3m", "share_of_atoms": 0.625, "formation_energy_eV_per_atom": -0.82, "structure_is_from": "the Materials Project"}, {"formula": "LaPd5", "space_group": "P6/mmm", "share_of_atoms": 0.188, "formation_energy_eV_per_atom": -0.594, "structure_is_from": "the Materials Project"}, {"formula": "MgPd2", "space_group": "Pnma", "share_of_atoms": 0.188, "formation_energy_eV_per_atom": -0.587, "structure_is_from": "the Materials Project"}], "energy_above_that_mixture_meV_per_atom": 15}, "structure": {"cell": {"a": 4.178, "c": 16.264}, "sites": [["La", "1a", 0, 0, 0], ["La", "2g", 0, 0, 0.2618], ["Mg", "1b", 0, 0, 0.5], ["Pd", "1c", 0.5, 0.5, 0], ["Pd", "1d", 0.5, 0.5, 0.5], ["Pd", "2h", 0.5, 0.5, 0.2576], ["Pd", "4i", 0, 0.5, 0.1291], ["Pd", "4i", 0, 0.5, 0.3887]], "relaxed_in": "r²SCAN", "before_relaxation": {"source": "a calculated one from the Alexandria database", "space_group": "P4/mmm", "cell": {"a": 4.197, "c": 16.452}, "sites": [["La", "1a", 0, 0, 0], ["La", "2g", 0, 0, 0.2608], ["Mg", "1b", 0, 0, 0.5], ["Pd", "1c", 0.5, 0.5, 0], ["Pd", "1d", 0.5, 0.5, 0.5], ["Pd", "2h", 0.5, 0.5, 0.2575], ["Pd", "4i", 0, 0.5, 0.129], ["Pd", "4i", 0, 0.5, 0.3881]]}}, "notes_on_the_results": {"notes": ["The relaxed crystal is itself among the listed phases, one from Alexandria.", "No lower state came from starting with parallel or opposed spins."]}, "run_times": {"relaxation_and_ground_state": ["The learned potential PET-MAD, first guess at the structure, which DFT may not use (16 atoms): 15 s on 4 vCPUs (Intel Xeon).", "r²SCAN single point, 5 runs (16 atoms): from 31 s (144 k-points, light settings) to 57 s (144 k-points, spin-polarised, light settings) on 4 vCPUs (Intel Xeon), summing to 3.6 min.", "r²SCAN single point, 4 runs: from 19 s to 34 s (both of those: 32 atoms, 72 k-points, spin-polarised, light settings) on 16 vCPUs, summing to 1.7 min.", "r²SCAN relaxation (16 atoms, 243 k-points, 5 steps): 24 s on 16 vCPUs (Intel Xeon).", "r²SCAN single point with band energies (16 atoms, 196 k-points, bands at 102 k-points): 22 s on 16 vCPUs (Intel Xeon).", "Together these used 54 vCPU-minutes."]}}